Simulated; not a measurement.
{"formula": "CsBi2Br7", "space_group": "P-1", "property": "spin–orbit splittings at the band edges", "method": {"name": "r²SCAN with spin–orbit coupling", "program": "dft", "known_error": "In our tests on 11 semiconductors with no atom heavier than tellurium, r²SCAN's split-off energies were typically 5% under the measured ones (in Carrier and Wei, arXiv:cond-mat/0403409), while its gaps are usually too narrow, and its spin splittings have had only one test against measurement (Sakano et al., arXiv:1205.3005)."}, "notes": ["The bands, and so the gap, were made self-consistent with spin–orbit coupling, with no atom moved.", "The crystal has an inversion, which with time reversal keeps every level twofold, so no band's spins are split.", "Coordinates of k are in the reciprocal axes of the conventional cell.", "The remaining notes are on the crystal's structure and ground state.", "Without spin–orbit coupling, the gap in r²SCAN+rVV10 of a compound of Pb, Bi or Po can be far wider than the real one, as it is in PbTe and Bi₂Te₃.", "With spin–orbit coupling a gap in r²SCAN+rVV10 is usually too narrow, so it needn't be nearer the real one than the gap without."], "values": {"r²SCAN_gap_without_the_coupling_eV": 3.21, "r²SCAN_gap_with_the_coupling_eV": 2.39, "valence_top_at": "zone-boundary point k = (0, 0.5, 0.5)", "conduction_bottom_at": "near k = (0.25, 0.33, −0.21)", "valence_spin_splitting_meV": 0, "valence_spin_splitting_coefficient_α_eV_Å": 0, "conduction_spin_splitting_meV": 0, "conduction_spin_splitting_coefficient_α_eV_Å": 0}, "structure": {"cell": {"a": 7.518, "b": 9.559, "c": 10.575, "alpha": 76.04, "beta": 83.9, "gamma": 76.41}, "sites": [["Cs", "2i", 0.1105, 0.1377, 0.1863], ["Bi", "2i", 0.1928, 0.2946, 0.5593], ["Bi", "2i", 0.3723, 0.6404, 0.1254], ["Br", "2i", -0.0054, 0.7655, 0.1735], ["Br", "2i", 0.1309, 0.6245, 0.5717], ["Br", "2i", 0.2299, 0.0118, 0.5526], ["Br", "2i", 0.2514, 0.4861, 0.9504], ["Br", "2i", 0.3666, 0.8794, 0.9295], ["Br", "2i", 0.3981, 0.3423, 0.3247], ["Br", "2i", 0.461, 0.7919, 0.2992]], "relaxed_in": "r²SCAN+rVV10", "starting_structure": "a calculated one from the Materials Project"}, "ground_state": {"method": "r²SCAN+rVV10", "program": "dft", "energy_above_hull_meV_per_atom": 0, "magnetic_order": "none"}, "notes_on_the_results": {"notes": ["Without the coupling, the conduction edge at Γ has three levels within 276 meV. With it, the second pair of levels there lies 233 meV higher than the first, and the third 550 meV higher. The closest fit to one threefold level has a split-off energy of 343 meV. That doesn't count as a value, since the fit misses one of the levels by 98 meV.", "Without the coupling, the valence edge isn't a threefold level that lies clear of the other bands, so it gets no split-off energy."]}, "run_times": {"this_property": ["r²SCAN single point (20 atoms, 12 k-points): 11 s on 4 vCPUs (AMD EPYC).", "r²SCAN single point (20 atoms, 60 k-points): 16 s on 16 vCPUs (AMD EPYC).", "r²SCAN single point with band energies, 2 runs (20 atoms, 12 k-points): 14 s (bands at 36 k-points) and 19 s (bands at 65 k-points) on 16 vCPUs (AMD EPYC).", "r²SCAN+SOC single point with band energies (20 atoms, 12 k-points, with a search for the band edges over many further k-points): 27 s on 16 vCPUs (AMD EPYC).", "Together these used 21 vCPU-minutes."]}}